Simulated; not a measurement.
{"conductor": "TiN (rock salt)", "boundary": "Σ11 (77-1)/(-5-57)[1-10] asymmetric tilt boundary", "disorientation_deg": 50.5, "series": ["The resistance of grain boundaries in TiN (rock salt): the misorientation of the (113) twin, on other planes through [1-10]", "The resistance of the Σ11 (77-1)/(-5-57)[1-10] asymmetric tilt boundary in cubic conductors"], "method": "Landauer transmission at zero bias between two semi-infinite perfect crystals, from plane-wave PAW DFT in our DFT code, in r²SCAN, PBEsol and LAK (the meta-GGA of Lebeda, Aschebrock and Kümmel), all on one structure. The junction's potential comes from a slab of 260 atoms, with about 15 Å or more of each crystal, k-points that span 57 Å or more, Fermi–Dirac occupations at 300 K and no search for lower electronic states. Each crystal's potential comes from a bulk run of its own. The plane waves fade out smoothly around 510 eV in r²SCAN, 480 eV in PBEsol and 570 eV in LAK. The conductance per area, G, is averaged over the electrons' energies at 300 K, with the atoms at rest, and is summed over 421 inequivalent k-points in r²SCAN, on a fixed mesh of 40×40. With G₁ and G₂ the perfect crystals' ballistic conductances, the specific resistance is 1/G − (1/G₁ + 1/G₂)/2, a formula that takes the arriving electrons' directions to be randomised. 1 fΩ m² is 10⁻¹⁵ Ω m². In r²SCAN, PBEsol and LAK we left out the program's second self-consistent run, at 300 K and on refined k-points.", "structure_found_by": "The clean boundary is flat, ordered and at 0 K. 4,002 trials on interatomic potentials, ranked by the learned potential PET-MAD, proposed its forms, at the crystal's own composition. r²SCAN relaxed the best in a periodic bicrystal, whose boundaries are about 13 Å apart, and this is the lowest that ended soundly, or the simplest that ties with it. It was then set between two perfect crystals at r²SCAN's lattice, which were held at the offset of that bicrystal's grains, and r²SCAN relaxed the 26 Å between them again, in a slab with about 7 Å or more of each.", "tests": "On 15 ordered grain boundaries in 11 conductors, 25 Å of each crystal in the slab changed the resistance by at most 0.5%. Relaxing a region about 10 Å thicker around each of those boundaries changed its resistance by at most 2%. As a second code, SIESTA with TBtrans repeated 200 of our smaller ordered boundaries in PBEsol, on the same structures and by the same formula. Of those, 95 had a guest, and 183 were drawn at random. It gave no result on 2 more. Our DFT code's whole resistance differed from SIESTA's by a median 1.3%, and by at most 20%.", "lab_check": "We found no usable measurement of the resistance of a boundary or fault in such a compound. On elemental metals' clean boundaries this method missed its lab check, as in earlier studies, since real polycrystals resisted up to several times as much.", "doubts": ["Some of these results are doubtful; see the notes after them."], "results": {"r²SCAN": {"specific_resistance_fOhm_m2": 1.23, "conductance_per_fOhm_m2": 0.4984, "perfect_crystal's_ballistic_conductance_per_fOhm_m2": {"lower grain": 1.27, "upper grain": 1.31}, "percent_of_channels_reflected": {"lower grain": 60.6, "upper grain": 62.0}, "percent_that_must_reflect_for_want_of_a_channel_at_the_same_wavevector_of_this_cell": {"lower grain": 5.0, "upper grain": 8.0}, "change_in_the_resistance_on_every_other_k_point_percent": -0.6}, "PBEsol": {"specific_resistance_fOhm_m2": 1.23, "conductance_per_fOhm_m2": 0.4977, "perfect_crystal's_ballistic_conductance_per_fOhm_m2": {"lower grain": 1.26, "upper grain": 1.31}, "percent_of_channels_reflected": {"lower grain": 60.6, "upper grain": 62.0}, "percent_that_must_reflect_for_want_of_a_channel_at_the_same_wavevector_of_this_cell": {"lower grain": 5.0, "upper grain": 8.0}, "change_in_the_resistance_on_every_other_k_point_percent": -0.6}, "LAK": {"specific_resistance_fOhm_m2": 1.22, "conductance_per_fOhm_m2": 0.5006, "perfect_crystal's_ballistic_conductance_per_fOhm_m2": {"lower grain": 1.27, "upper grain": 1.31}, "percent_of_channels_reflected": {"lower grain": 60.5, "upper grain": 61.9}, "percent_that_must_reflect_for_want_of_a_channel_at_the_same_wavevector_of_this_cell": {"lower grain": 5.0, "upper grain": 8.0}, "change_in_the_resistance_on_every_other_k_point_percent": -0.5}}, "range_across_methods_as_percent_of_their_mean": 0.8, "resistivity_that_one_such_boundary_across_a_line_every_10_nm_would_add_uOhm_cm": {"r²SCAN": 12.3, "PBEsol": 12.3, "LAK": 12.2}, "copper_calculated_likewise": {"boundary": "Σ5 (210)[001] symmetric tilt boundary", "specific_resistance_fOhm_m2": {"r²SCAN": 0.142, "PBEsol": 0.14, "LAK": 0.146}, "this_boundary's_over_that": {"r²SCAN": 8.7, "PBEsol": 8.8, "LAK": 8.4}}, "the_boundary": {"about": "In r²SCAN, for the clean boundary in the periodic bicrystal. A bond joins unlike atoms within 2.64 Å. An atom is disturbed if its neighbours lie, as a root mean square, over a tenth of the shortest bond from their places in either grain.", "lattice_constants_A": [4.232, 4.232, 4.232], "energy_J_m2": 2.447, "excess_volume_A3_per_A2": 0.51, "repeat's_area_A2": 44.6, "the_boundary's_plane_is": "no mirror or glide plane", "disturbed_atoms_per_nm2": 58.4, "net_bonds_missing_per_nm2": 13.5, "shortest_distances_A": {"bicrystal": {"N–N": 2.48, "N–Ti": 1.99, "Ti–Ti": 2.75}, "bulk": {"N–N": 2.99, "N–Ti": 2.12, "Ti–Ti": 2.99}}}, "its_electrons": {"method": "r²SCAN", "percent_reflected_at_0.15_eV_below_the_Fermi_level_at_it_and_0.15_eV_above": [62, 61, 61], "least_and_most_Bader_charge_e": {"between_the_crystals": {"Ti": [1.38, 1.95], "N": [-1.93, -1.61]}, "in_the_lower_crystal": {"N": -1.83, "Ti": 1.83}}}, "structure": {"repeat_in_the_plane_A": [[2.9926, 0.0, 0.0], [-1.4963, 14.888, 0.0]], "lower_crystal": {"fills_the_heights_below_A": -0.044, "vectors_A": [[-2.9926, 0.0, 0.0], [1.4963, -14.888, 0.0], [0.0, 4.2108, 0.4254]], "atoms_A": [["Ti", -0.748, 7.444, 6.017], ["N", -0.748, 5.038, 8.782]]}, "atoms_between_A": [["Ti", -0.748, 8.047, 0.083], ["N", -0.748, 10.155, 0.273], ["Ti", -0.748, 12.26, 0.476], ["N", -0.748, 14.362, 0.695], ["Ti", 0.748, 1.578, 0.894], ["N", 0.748, 3.684, 1.116], ["Ti", 0.748, 5.791, 1.322], ["N", 0.748, 7.898, 1.547], ["Ti", 0.748, 10.01, 1.756], ["N", 0.748, 12.109, 1.978], ["Ti", 0.748, 14.212, 2.181], ["N", 2.244, 1.427, 2.398], ["Ti", 2.244, 3.531, 2.601], ["N", 2.244, 5.638, 2.819], ["Ti", -0.748, 7.748, 3.024], ["N", -0.748, 9.855, 3.249], ["Ti", -0.748, 11.96, 3.48], ["N", -0.748, 14.06, 3.682], ["Ti", 0.748, 1.271, 3.901], ["N", 0.748, 3.38, 4.093], ["Ti", 0.748, 5.484, 4.311], ["N", 0.748, 7.597, 4.516], ["Ti", 0.748, 9.708, 4.741], ["N", 0.748, 11.809, 4.965], ["Ti", 0.748, 13.908, 5.172], ["N", 2.244, 1.121, 5.379], ["Ti", 2.244, 3.227, 5.578], ["N", 2.244, 5.335, 5.789], ["Ti", -0.748, 7.445, 6.008], ["N", -0.748, 9.559, 6.218], ["Ti", -0.748, 11.669, 6.452], ["N", -0.748, 13.759, 6.687], ["Ti", 0.748, 0.968, 6.855], ["N", 0.748, 3.072, 7.068], ["Ti", 0.748, 5.174, 7.271], ["N", 0.748, 7.293, 7.471], ["Ti", 0.748, 9.418, 7.694], ["N", 0.748, 11.523, 7.963], ["Ti", 0.748, 13.616, 8.203], ["N", 2.244, 0.821, 8.35], ["Ti", 2.244, 2.907, 8.558], ["N", 2.244, 5.016, 8.763], ["Ti", 2.244, 7.121, 8.934], ["N", -0.748, 9.268, 9.162], ["Ti", -0.748, 11.398, 9.482], ["N", -0.748, 13.47, 9.735], ["Ti", 0.748, 0.656, 9.903], ["N", 0.748, 2.769, 10.041], ["Ti", 0.748, 4.872, 10.265], ["N", 0.748, 6.972, 10.408], ["Ti", 0.748, 9.088, 10.622], ["N", 0.748, 11.222, 10.941], ["N", 2.244, 0.528, 11.252], ["Ti", 0.748, 13.406, 11.261], ["Ti", 2.244, 2.552, 11.537], ["N", 2.244, 4.714, 11.772], ["Ti", 2.244, 6.8, 11.902], ["N", -0.748, 8.908, 12.004], ["Ti", -0.748, 11.195, 12.456], ["N", 0.748, 2.436, 12.917], ["Ti", 0.748, 4.71, 13.305], ["N", 0.748, 6.727, 13.314], ["N", 0.748, 12.612, 13.324], ["Ti", 0.748, 8.733, 13.411], ["Ti", 2.244, 1.707, 14.192], ["N", -0.748, 10.08, 14.193], ["Ti", -0.748, 13.7, 14.491], ["N", 2.244, 5.023, 14.806], ["Ti", 0.748, 11.25, 15.033], ["N", 0.748, 2.536, 15.41], ["N", 2.244, 0.005, 15.464], ["Ti", 0.748, 6.243, 15.587], ["Ti", -0.748, 8.856, 15.797], ["N", -0.748, 12.372, 16.037], ["Ti", 2.244, 3.627, 16.298], ["Ti", 0.748, 0.989, 16.666], ["N", 0.748, 9.873, 16.674], ["N", 2.244, 7.208, 16.92], ["Ti", 0.748, 13.452, 17.062], ["N", 0.748, 4.697, 17.318], ["Ti", -0.748, 10.902, 17.672], ["N", 2.244, 2.085, 17.787], ["Ti", 0.748, 8.266, 18.08], ["N", -0.748, 14.434, 18.21], ["Ti", 2.244, 5.742, 18.346], ["N", 0.748, 11.95, 18.676], ["Ti", 0.748, 3.143, 18.878], ["N", -0.748, 9.359, 19.122], ["Ti", 2.244, 0.614, 19.267], ["N", 0.748, 6.756, 19.498], ["Ti", -0.748, 12.964, 19.731], ["N", 2.244, 4.223, 19.891], ["Ti", 0.748, 10.395, 20.192], ["N", 0.748, 1.661, 20.34], ["Ti", -0.748, 7.833, 20.565], ["N", 0.748, 14.011, 20.781], ["Ti", 0.748, 5.263, 20.956], ["N", -0.748, 11.456, 21.22], ["Ti", 2.244, 2.719, 21.396], ["N", 0.748, 8.877, 21.642], ["Ti", 0.748, 0.182, 21.831], ["N", 2.244, 6.319, 22.042], ["Ti", 0.748, 12.501, 22.272], ["N", 0.748, 3.768, 22.467], ["Ti", -0.748, 9.945, 22.695], ["N", 2.244, 1.219, 22.904], ["Ti", 0.748, 7.372, 23.114], ["N", -0.748, 13.558, 23.333], ["Ti", 2.244, 4.821, 23.535], ["N", 0.748, 10.991, 23.766], ["Ti", 0.748, 2.265, 23.969], ["N", -0.748, 8.433, 24.177], ["Ti", 0.748, 14.598, 24.405], ["N", 0.748, 5.875, 24.598], ["Ti", -0.748, 12.049, 24.831], ["N", 2.244, 3.322, 25.029], ["Ti", 0.748, 9.484, 25.261], ["N", 0.748, 0.768, 25.459]], "upper_crystal": {"fills_the_heights_above_A": 25.561, "vectors_A": [[2.9926, 0.0, 0.0], [1.4963, 14.888, 0.0], [-1.4963, -2.5565, 0.4254]], "atoms_A": [["Ti", 0.748, 10.39, 20.138], ["N", 0.748, 6.78, 19.5]]}}, "notes_on_the_results": {"doubts": ["In the transmission's longer slab r²SCAN leaves a force of 0.29 eV/Å on a relaxed atom."]}, "run_times": ["r²SCAN relaxation between two leads, in our DFT code (184 atoms): 21 s on one H100.", "r²SCAN transmission in our DFT code (260 atoms): 204 s on one H100.", "PBEsol transmission in our DFT code (260 atoms): 218 s on one H100.", "LAK transmission in our DFT code (260 atoms): 251 s on one H100."]}